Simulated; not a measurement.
{"reaction": "AsH2(NHtBu) → AsH2 + NHtBu", "what": "Loss of NHtBu from (tert-butylamino)arsine as a radical, in the gas", "ligands": {"NHtBu": "tert-butylamido"}, "about": "Each species is calculated as one uncharged molecule in vacuum, in its lowest form found, whatever its form in a real solid, liquid or vapour. Molecules are chosen to fill series, and some have never been made.", "series": ["Loss of NHtBu from MH2(NHtBu) as a radical, in the gas", "Loss of X from AsH2X as a radical, in the gas", "Loss of NHtBu from As(NHtBu)Z2 as a radical, in the gas"], "method": {"program": "The DFT code, in Gaussian basis sets, with all electrons and scalar relativity (X2C).", "structures": "Shapes, conformers and spins were searched with the learned potential OrbMol-v2. The lowest few of each spin were then relaxed in PBE0-D3(BJ), which also gave the harmonic vibrations. That used x2c-TZVPPall on C and H, and the energies' basis on other atoms.", "energies": "Single points on those structures, each with a search for lower electronic states, in x2c-TZVPPall (quadruple zeta from K on) with added diffuse functions, and with no counterpoise correction. Open shells are unrestricted, and so is a singlet where that lowers it. Each species has the spin that is lowest in ωB97M-V, which is the main method. ωB97M(2) is a double hybrid.", "CCSD(T)": "On restricted Hartree–Fock orbitals, in x2c-TZVPPall, plus MP2's change on going to x2c-QZVPPall with added diffuse functions. Hf to Hg instead have cc-pwCVTZ-PP and cc-pwCVQZ-PP, with core potentials. The valence is correlated, with any shells just under it, and the rest is frozen. It isn't extrapolated to a complete basis.", "thermal_terms": "An ideal gas at 1 bar, of rigid rotors with PBE0-D3(BJ)'s unscaled harmonic vibrations. The entropy of modes under about 100 cm⁻¹ is damped by Grimme's formula. Only one conformer counts, so entropies and free energies of floppy molecules are rough. All the methods share these terms, and the spin–orbit shift.", "charges_and_bond_orders": "Intrinsic charges and spin populations come from the DFT code's own form of intrinsic atomic orbitals, and bond orders are Wiberg–Mayer indices in similar orbitals.", "spin_orbit_coupling": "Only degenerate radicals' first-order lowering is counted, from their PBE0 orbitals, or for a free atom from the DFT code's built-in PBE atom."}, "check_against_measurements": "This reaction counts as unchecked, as the check had too few cases like it. On 36 measured main-group bond enthalpies (nearly all to H, halogens or alkyls, and none of them to Ga or In), ωB97M-V is off by a mean of 10 kJ/mol (3.1%), and passes the marks that were set beforehand.", "check_of_the_search": "Of 139 random reactions that were searched again, with 2.5 times the effort and other random starts, 0 of 263 species and 2 of 32 saddles came out over 4 kJ/mol lower. The largest fall in a barrier was 41 kJ/mol (13%). The reaction enthalpies moved by a mean of 0.1 kJ/mol (0.04%). That leaves out 1 whose repeat hadn't ended.", "products_less_reactants": {"enthalpy_at_298_K_kJ_per_mol": {"ωB97M-V": 245.6, "PBE0-D3(BJ)": 240.6, "r²SCAN-D4": 225.6, "ωB97M(2)": 256.1, "CCSD(T)": 248.0}, "agreement": "The 5 values agree on its sign. They span 31 kJ/mol, or 12% of ωB97M-V's.", "its_parts_kJ_per_mol": {"ωB97M-V electronic energy": 261.6, "spin–orbit shift": 0.0, "PBE0-D3(BJ) zero-point energy": -21.2, "heating to 298 K": 5.2}, "PBE0-D3(BJ)_entropy_at_298_K_J_per_mol_K": 175, "ωB97M-V_Gibbs_energy_at_1_bar_kJ_per_mol": {"298 K": 193, "500 K": 157, "700 K": 122}, "D3(BJ)_dispersion's_part_of_PBE0's_value_kJ_per_mol": 12.6}, "the_broken_bond_in_PBE0-D3(BJ)": {"ligand": "NHtBu", "distances_Å": {"As–N": 1.843}, "bond_order": 0.96, "relaxed_force_constant_N_per_m": 290, "ligand's_intrinsic_charge_e": -0.26, "ligand's_Bader_charge_e": -0.46, "electronic_energy_to_part_the_unrelaxed_fragments_kJ_per_mol": 262, "their_relaxation_afterwards_kJ_per_mol": {"the rest": 0, "the ligand": -6}}, "ceilings_on_the_rate": {"method": "A rough ceiling, as no path was searched: the equilibrium constant, times the rate at which the two products would rejoin if every collision of hard spheres 5 Å across did so, and at most kT/h. A barrier to rejoining, a change of spin or the need to line up makes the real rate lower, perhaps by powers of ten. It's the forward rate alone, in the high-pressure limit, so a small molecule at a reactor's pressure can be far slower, and a surface far faster. The rates aren't checked against measurements, and an error of 10 kJ/mol changes one 8-fold at 300 °C. The methods share their entropies, whose error can be tenfold too, and isn't in the spread.", "200 °C": {"log10_of_the_rate_per_s": {"ωB97M-V": -8.1, "PBE0-D3(BJ)": -7.5, "r²SCAN-D4": -5.9, "ωB97M(2)": -9.2, "CCSD(T)": -8.4}, "spread_across_methods_in_powers_of_ten": 3.4, "in_ωB97M-V": {"set_by": "the products' parting", "ΔH_kJ_per_mol": 246, "log10_of_the_prefactor_of_exp(−ΔH/RT)_per_s": 19.0}}, "300 °C": {"log10_of_the_rate_per_s": {"ωB97M-V": -3.4, "PBE0-D3(BJ)": -2.9, "r²SCAN-D4": -1.6, "ωB97M(2)": -4.3, "CCSD(T)": -3.6}, "spread_across_methods_in_powers_of_ten": 2.8, "in_ωB97M-V": {"set_by": "the products' parting", "ΔH_kJ_per_mol": 245, "log10_of_the_prefactor_of_exp(−ΔH/RT)_per_s": 18.9}}, "400 °C": {"log10_of_the_rate_per_s": {"ωB97M-V": -0.1, "PBE0-D3(BJ)": 0.3, "r²SCAN-D4": 1.5, "ωB97M(2)": -0.9, "CCSD(T)": -0.3}, "spread_across_methods_in_powers_of_ten": 2.4, "in_ωB97M-V": {"set_by": "the products' parting", "ΔH_kJ_per_mol": 244, "log10_of_the_prefactor_of_exp(−ΔH/RT)_per_s": 18.9}}}, "species": [{"species": "AsH2(NHtBu)", "name": "(tert-butylamino)arsine", "formula": "C4H12AsN", "spin": "singlet", "starts_relaxed": {"by the learned potential": 32, "by DFT, until clearly higher": 2}, "in_PBE0-D3(BJ)": {"bonds_to_the_centre": [{"ligand": "H", "count": 1, "distances_Å": {"As–H": 1.534}, "bond_order": 0.94, "relaxed_force_constant_N_per_m": 255, "ligand's_intrinsic_charge_e": -0.07}, {"ligand": "H", "count": 1, "distances_Å": {"As–H": 1.52}, "bond_order": 0.96, "relaxed_force_constant_N_per_m": 276, "ligand's_intrinsic_charge_e": -0.04}, {"ligand": "NHtBu", "count": 1, "distances_Å": {"As–N": 1.843}, "bond_order": 0.96, "relaxed_force_constant_N_per_m": 290, "ligand's_intrinsic_charge_e": -0.26}], "angles_degrees": {"H–As–H": [91], "H–As–N": [97, 102]}, "centre's_charge_e": {"intrinsic": 0.37, "Bader": 1.05}, "dipole_moment_D": 1.12, "highest_filled_level_eV": -6.76, "orbital_gap_eV": 6.42, "zero_point_energy_kJ_per_mol": 405.3, "entropy_at_298_K_J_per_mol_K": 381, "strongest_harmonic_infrared_bands_[cm⁻¹,km/mol]": [[539, 54], [1256, 89], [2109, 140], [2183, 106], [3134, 76]], "atoms_Å": "As 0.000 0.000 0.000; H 0.775 -0.974 -0.897; H -0.034 -1.020 1.127; C -1.634 -1.784 -2.537; C -2.271 -1.476 -1.183; C -3.766 -1.239 -1.367; C -2.057 -2.641 -0.230; N -1.731 -0.249 -0.583; H -0.556 -1.924 -2.440; H -1.810 -0.965 -3.240; H -2.052 -2.696 -2.969; H -4.244 -2.110 -1.818; H -4.240 -1.035 -0.406; H -3.945 -0.383 -2.025; H -0.996 -2.867 -0.107; H -2.477 -2.415 0.751; H -2.544 -3.537 -0.620; H -2.001 0.560 -1.125"}}, {"species": "AsH2", "name": "arsenic dihydride", "formula": "H2As", "spin": "doublet", "⟨S²⟩_in_ωB97M-V": 0.753, "starts_relaxed": {"by the learned potential": 8, "by DFT, until clearly higher": 3}, "in_PBE0-D3(BJ)": {"bonds_to_the_centre": [{"ligand": "H", "count": 2, "distances_Å": {"As–H": 1.523}, "bond_order": 1.0, "relaxed_force_constant_N_per_m": 280, "ligand's_intrinsic_charge_e": -0.01}], "angles_degrees": {"H–As–H": [91]}, "centre's_charge_e": {"intrinsic": 0.02, "Bader": 0.55}, "centre's_intrinsic_spin_population": 1.05, "dipole_moment_D": 0.19, "highest_filled_level_eV": -6.86, "orbital_gap_eV": 3.76, "zero_point_energy_kJ_per_mol": 32.2, "entropy_at_298_K_J_per_mol_K": 225, "strongest_harmonic_infrared_bands_[cm⁻¹,km/mol]": [[1001, 18], [2181, 99], [2194, 110]], "atoms_Å": "As 0.000 0.000 0.000; H -0.343 -0.314 1.450; H 1.233 -0.890 0.081"}}, {"species": "NHtBu", "name": "tert-butylaminyl radical", "formula": "C4H10N", "smiles": "CC(C)(C)[NH]", "spin": "doublet", "⟨S²⟩_in_ωB97M-V": 0.754}], "run_times": ["search over shapes, conformers and spins, with the learned potential OrbMol-v2, 3 runs (3 to 18 atoms): 10 to 67 s each on 4 vCPUs (AMD EPYC).", "PBE0-D3(BJ) relaxations and vibrations, in the DFT code (18 atoms): 141 s on 8 vCPUs (AMD EPYC).", "single points in four functionals, with PBE0's charges and bond orders, in the DFT code (18 atoms): 88 s on 8 vCPUs (AMD EPYC).", "PBE0-D3(BJ) relaxations and vibrations, in the DFT code, 2 runs (3 to 15 atoms): 29 to 48 s each on 4 vCPUs (AMD EPYC).", "single points in four functionals, with PBE0's charges and bond orders, in the DFT code, 2 runs (3 to 15 atoms): 12 to 65 s each on 4 vCPUs (AMD EPYC).", "CCSD(T) in a triple-zeta basis, and MP2 in a quadruple-zeta one, in the DFT code, 2 runs (15 to 18 atoms): 133 to 188 s each on 16 vCPUs (AMD EPYC).", "CCSD(T) in a triple-zeta basis, and MP2 in a quadruple-zeta one, in the DFT code (3 atoms): 5 s on 4 vCPUs (AMD EPYC).", "PBE0-D3(BJ) single points of the two unrelaxed fragments, in the DFT code (15 atoms): 15 s on 4 vCPUs (AMD EPYC)."]}